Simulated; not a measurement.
{"formula": "Li4Y3NpTe8", "space_group": "R-3m", "property": "magnetic ground state among collinear orders", "method": {"name": "r²SCAN+rVV10", "program": "dft", "known_error": "On compounds of Ce, Yb and the actinides in our tests, it told rightly whether a magnet has a net moment or is an antiferromagnet in 29 of 41, and gave moments to 30 of 43 that have no magnetic order."}, "notes": ["The moments are spins alone, and a site's is that within a sphere whose radius is about 0.4 of its atom's shortest bond.", "The values with spin–orbit coupling rest on a further run, with no atom moved and the spins started along c. All the others leave it out. A small change in an actinide's spin doesn't show that the coupling matters little.", "A partly filled 5f shell has several states in r²SCAN, and a calculation can end in one that is up to 0.1 eV per atom above the lowest, with another gap and another ranking of the magnetic orders.", "The moments on neptunium are the spins alone, without the orbital moment, which opposes the spin and is usually as large or larger. The real moments on neptunium, and their order, may be quite different, or they may vanish.", "With moments on an open 5f shell, the gap in r²SCAN+rVV10 was typically one to two thirds of HSE06's in our tests, both without spin–orbit coupling, which may narrow them.", "With spin–orbit coupling a gap in r²SCAN+rVV10 is usually too narrow, so it needn't be nearer the real one than the gap without."], "caution": "Some of these results are doubtful; see the notes after them.", "values": {"magnetic_order": "ferromagnetic", "kind_of_order_is_decided_in_this_method": false, "net_moment_μB_per_formula_unit": 4.0, "magnetisation_T": 0.1, "site_moments_μB": {"Np": 3.8}, "with_spin_orbit": {"sizes_of_spin_moments_μB": {"Np": 3.64}, "net_spin_moment_μB_per_formula_unit": 3.88}, "without_it_on_the_same_k_points": {"sizes_of_spin_moments_μB": {"Np": 3.8}, "net_spin_moment_μB_per_formula_unit": 4.0}, "list_of_orders": [{"order": "spins opposed in 1/3 of the Np–Np pairs at 8.63 Å", "energy_meV_per_magnetic_atom": -24}, {"order": "spins opposed in 2/3 of the Np–Np pairs at 8.63 Å", "energy_meV_per_magnetic_atom": -23}, {"order": "spins opposed in all of the Np–Np pairs at 8.63 Å", "energy_meV_per_magnetic_atom": -0.6}, {"order": "parallel spins", "energy_meV_per_magnetic_atom": 0}]}, "structure": {"cell": {"a": 8.71, "c": 21.026}, "sites": [["Li", "3a", 0, 0, 0], ["Li", "9e", 0.5, 0, 0], ["Y", "9d", 0.5, 0, 0.5], ["Np", "3b", 0, 0, 0.5], ["Te", "6c", 0, 0, 0.2516], ["Te", "18h", 0.1637, 0.8363, 0.0809]], "relaxed_in": "r²SCAN+rVV10", "starting_structure": "a calculated one from the Alexandria database"}, "ground_state": {"method": "r²SCAN+rVV10", "program": "dft", "energy_above_hull_meV_per_atom": 2}, "notes_on_the_results": {"notes": ["By their coarse meshes of k-points, the list's energies can be several meV off.", "The magnetic order is undecided, since the states that were compared may fill their orbitals differently. The values are for the one that ends lowest.", "This is the lowest state found from four collinear starts. The list's distances and energies, per Np, are from rougher runs with fewer k-points, on the structure relaxed from parallel spins. With the full k-points, and relaxed only where that promised a gain, the best other state lies 182 meV per Np higher.", "The rougher runs and the final ones disagree by far more than their k-points explain, so they probably reached different fillings of the orbitals. So the differences from parallel spins in the list aren't couplings of the spins, and the order is in doubt.", "The spins lie far apart for so large a coupling. So the final difference probably comes from a distortion or a state that only one of the orders reached."]}}